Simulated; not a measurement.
{"formula": "GdBi2O4Br", "space_group": "P4/mmm", "property": "orbital make-up of the electronic states", "method": {"name": "r²SCAN, with Löwdin's projections of the states", "program": "our DFT code", "known_error": "In our tests on 61 crystals, our DFT code and VASP agreed within 0.05 eV on a centre and 1 point on a share nine times in ten, but another choice of orbitals often changes a share by 10 to 60% of itself, and typically moves a centre by 0.1 eV, or by 0.3 for an early metal's d and 0.7 for a metal's p."}, "notes": ["Our DFT code projects the states on free atoms' orbitals, made orthogonal by Löwdin's method, and our own script averages over energy, so counts and shares are approximate.", "A shell's centre is the mean energy of the middle 80% of its filled states, over all its element's atoms, and its marks are the means around their 10% and 90% points. Its count includes its share of the bonds, so a formally empty shell has one too.", "What a shell has below the lowest energy that is counted, as in the 2s bands of N, O and F, is left out, so its count can be short.", "r²SCAN puts Gd's filled 4f states about 3 eV too high, and its empty ones too low.", "Energies are from the valence-band top, and states are counted down to −12 eV, or −17 for Bi 6s. A shell may have gaps between its marks, so its centre is a mean and needn't be a level. Weight in a distant band can pull a mark far out, and the centre too.", "The shares of the highest filled and the lowest empty state are means over any states that are degenerate with them. Those within 0.3 eV can differ, since a flatter band nearby can outweigh that state.", "The rest of the states lies in shells that aren't named, such as most elements' outer s, or in no orbital, as between the atoms. Most metals' empty p shells aren't projected on, so their neighbours' counts and shares take in part of that weight.", "The d shell of Gd is wide enough to take in part of the neighbours' states, so its weight in the filled states can be too high.", "These states are calculated without spin–orbit coupling, which would split Bi 6p, Br 4p and Gd 4f.", "The remaining notes are on the crystal's structure and ground state.", "The gap in r²SCAN is typically 20 to 30% too narrow, by our tests.", "With spin–orbit coupling a gap in r²SCAN is usually too narrow, so it needn't be nearer the real one than the gap without.", "r²SCAN can choose the wrong magnetic order, or give one to a crystal that really has none."], "values": {"filled_shells": {"Gd 5d": {"electrons_per_atom": 1.1, "centre_eV": -2.94, "lower_mark_eV": -4.8, "upper_mark_eV": -1.2}, "Gd 4f": {"electrons_per_atom": 7.1, "centre_eV": -2.42, "lower_mark_eV": -2.8, "upper_mark_eV": -1.8}, "Bi 6s": {"electrons_per_atom": 1.7, "centre_eV": -8.34, "lower_mark_eV": -10.1, "upper_mark_eV": -1.3}, "Bi 6p": {"electrons_per_atom": 1.4, "centre_eV": -3.43, "lower_mark_eV": -4.5, "upper_mark_eV": -1.3}, "O 2p": {"electrons_per_atom": 5.0, "centre_eV": -2.33, "lower_mark_eV": -4.8, "upper_mark_eV": -0.8}, "Br 4p": {"electrons_per_atom": 5.6, "centre_eV": -1.65, "lower_mark_eV": -3.4, "upper_mark_eV": -0.8}}, "shares_within_0.3_eV_of_the_valence_band_top_percent": {"O 2p": 57, "Br 4p": 22, "Bi 6s": 11, "Bi 6p": 5, "Gd 4f": 2, "Gd 5d": 1, "the rest": 1}, "shares_within_0.3_eV_of_the_conduction_band_bottom_percent": {"Bi 6p": 74, "Bi 6s": 3, "Gd 5d": 3, "O 2p": 3, "Br 4p": 2, "the rest": 15}, "shares_of_the_highest_filled_state_percent": {"O 2p": 50, "Br 4p": 26, "Bi 6s": 15, "Bi 6p": 8, "Gd 5d": 1, "the rest": 1}, "shares_of_the_lowest_empty_state_percent": {"Bi 6p": 77, "Gd 5d": 3, "Bi 6s": 3, "O 2p": 1, "the rest": 16}}, "structure": {"cell": {"a": 3.904, "c": 9.291}, "sites": [["Gd", "1a", 0, 0, 0], ["Bi", "2h", 0.5, 0.5, 0.2694], ["O", "4i", 0, 0.5, 0.152], ["Br", "1b", 0, 0, 0.5]], "relaxed_in": "r²SCAN", "starting_structure": "a measured one from the Crystallography Open Database"}, "ground_state": {"method": "r²SCAN", "program": "our DFT code", "energy_above_hull_meV_per_atom": 0, "magnetic_order": "antiferromagnetic"}, "run_times": {"this_property": ["Our DFT code, r²SCAN single point with density of states (16 atoms, 5×5×5 k-mesh, 11×11×11 k-mesh for the density of states, spin-polarised): 43 s on 16 vCPUs (AMD EPYC)."]}}